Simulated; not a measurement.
{"formula": "SbPO4", "space_group": "P2_1/m", "property": "electric field gradients and quadrupole couplings", "method": {"name": "r²SCAN+rVV10", "program": "dft", "known_error": "In our tests on 74 crystals, 83 quadrupole couplings of various elements lay typically 10% from the measured ones, and within 25% four times in five, though small ones can be far off."}, "notes": ["The gradients are for atoms at rest. Vzz is the tensor's principal value of largest size. A coupling is the size of eQVzz/h, for the isotope's tabulated quadrupole moment Q (Stone, IAEA, INDC(NDS)-0833, 2021). A site's number counts its element's sites in the structure's order.", "Spin–orbit coupling is left out, which can move the gradients at and beside Sb. In our tests it moved some heavy elements' by next to nothing, and Bi's in Bi₂Se₃ by over half.", "The remaining notes are on the crystal's structure and ground state.", "The gap in r²SCAN+rVV10 is typically 20 to 30% too narrow, by our tests."], "structure": {"cell": {"a": 4.728, "b": 6.761, "c": 5.069, "beta": 94.91}, "sites": [["Sb", "2e", 0.2044, 0.25, 0.1733], ["P", "2e", 0.7227, 0.25, 0.6083], ["O", "2e", 0.3948, 0.25, 0.5523], ["O", "2e", 0.8277, 0.25, 0.3251], ["O", "4f", 0.1758, 0.5698, 0.2301]], "relaxed_in": "r²SCAN+rVV10", "starting_structure": "a calculated one from the Materials Project"}, "values": {"sites": {"Sb": {"Vzz_1e21_V_per_m2": -34.8, "asymmetry": 0.01, "Vzz_axis": "at 41° to its shortest bond (to O)", "isotope": "121Sb", "quadrupole_coupling_size_MHz": 456, "highest_NQR_line_MHz": 137}, "P": {"Vzz_1e21_V_per_m2": 2.07, "asymmetry": 0.47}, "O1": {"Vzz_1e21_V_per_m2": 10.2, "asymmetry": 0.58, "isotope": "17O", "quadrupole_coupling_size_MHz": 6.33, "highest_NQR_line_MHz": 1.79}, "O2": {"Vzz_1e21_V_per_m2": 11.7, "asymmetry": 0.5, "isotope": "17O", "quadrupole_coupling_size_MHz": 7.22, "highest_NQR_line_MHz": 2.07}, "O3": {"Vzz_1e21_V_per_m2": 10.2, "asymmetry": 0.22, "isotope": "17O", "quadrupole_coupling_size_MHz": 6.28, "highest_NQR_line_MHz": 1.87}}}, "ground_state": {"method": "r²SCAN+rVV10", "program": "dft", "energy_above_hull_meV_per_atom": 0, "magnetic_order": "none"}, "notes_on_the_results": {"notes": ["By Löwdin's projections, Sb's p orbital along the axis of Vzz holds 0.73 electrons, and the two across it 0.46 each on average. These counts move charge from anions to cations, so they compare only between sites with like neighbours, and to about 0.03 electron. They can explain a change of tens of percent in a gradient, but no smaller one."]}, "run_times": {"this_property": ["r²SCAN+rVV10 single point with electric field gradients (12 atoms, 240 k-points): 8 s on 16 vCPUs (Intel Xeon).", "r²SCAN+rVV10 single point (12 atoms, 240 k-points): 11 s on 16 vCPUs (AMD EPYC).", "Together these used 5.1 vCPU-minutes."]}}